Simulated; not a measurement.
{"series": "Loss of Cl from MCl(NH2)2 as a radical, in the gas", "what_changes": "the central atom, M", "about": "These values are gathered from the members' own records, and the series may have further members that aren't given here. A pair of members is compared in the methods that have both. The methods disagree on it if two put it in opposite orders, each by more than any stated margin, and it's otherwise too close to tell if one is within that margin. Signs are counted likewise. A percentage is null where the mean size is within the margin. Agreement between methods doesn't show that they're right.", "quantities": [{"quantity": "the reaction's enthalpy at 298 K, in kJ/mol", "methods_and_checks": ["Single points, in Gaussian bases, on PBE0-D3(BJ) structures, with shared vibrational and spin–orbit terms. CCSD(T) is in a triple-zeta basis, with MP2's correction to quadruple zeta. A member may never have been made. The check that follows covers only the members that are marked as within it. On 36 measured main-group bond enthalpies (nearly all to H, halogens or alkyls, and none of them to Ga or In), ωB97M-V is off by a mean of 10 kJ/mol (3.1%), and passes the marks that were set beforehand."], "members": [{"member": "BCl(NH2)2", "ωB97M-V": 526.2, "PBE0-D3(BJ)": 509.2, "r²SCAN-D4": 503.4, "ωB97M(2)": 519.5, "CCSD(T)": 512.4}, {"member": "AlCl(NH2)2", "ωB97M-V": 522.1, "PBE0-D3(BJ)": 497.8, "r²SCAN-D4": 502.3, "ωB97M(2)": 508.3, "CCSD(T)": 505.9}, {"member": "GaCl(NH2)2", "ωB97M-V": 444.4, "PBE0-D3(BJ)": 438.3, "r²SCAN-D4": 436.8, "ωB97M(2)": 444.3, "CCSD(T)": 442.9}, {"member": "InCl(NH2)2", "ωB97M-V": 399.3, "PBE0-D3(BJ)": 389.2, "r²SCAN-D4": 385.9, "ωB97M(2)": 396.3, "CCSD(T)": 390.2}], "agreement": {"margin": 4.0, "all methods": {"on_each_member's_sign": {"agree": 4, "disagree": 0}, "on_each_pair's_order": {"agree": 5, "disagree": 0, "too_close_to_tell": 1}}, "PBE0-D3(BJ) against ωB97M-V": {"on_each_member's_sign": {"agree": 4, "disagree": 0}, "on_each_pair's_order": {"agree": 6, "disagree": 0}, "mean_difference": -14.4, "mean_absolute_difference_as_percent_of_the_mean_size": 3.0, "mean_absolute_difference_in_changes_between_members_as_percent_of_their_mean_size": 13.4}, "r²SCAN-D4 against ωB97M-V": {"on_each_member's_sign": {"agree": 4, "disagree": 0}, "on_each_pair's_order": {"agree": 5, "disagree": 0, "too_close_to_tell": 1}, "mean_difference": -15.9, "mean_absolute_difference_as_percent_of_the_mean_size": 3.4, "mean_absolute_difference_in_changes_between_members_as_percent_of_their_mean_size": 11.3}, "ωB97M(2) against ωB97M-V": {"on_each_member's_sign": {"agree": 4, "disagree": 0}, "on_each_pair's_order": {"agree": 6, "disagree": 0}, "mean_difference": -5.9, "mean_absolute_difference_as_percent_of_the_mean_size": 1.2, "mean_absolute_difference_in_changes_between_members_as_percent_of_their_mean_size": 9.8}, "CCSD(T) against ωB97M-V": {"on_each_member's_sign": {"agree": 4, "disagree": 0}, "on_each_pair's_order": {"agree": 6, "disagree": 0}, "mean_difference": -10.2, "mean_absolute_difference_as_percent_of_the_mean_size": 2.1, "mean_absolute_difference_in_changes_between_members_as_percent_of_their_mean_size": 10.6}}}, {"quantity": "the length of the bond that breaks, in Å", "methods_and_checks": ["Relaxed in PBE0-D3(BJ), in the DFT code. On 33 measured gas-phase bond lengths, PBE0-D3(BJ) is off by a mean of 0.009 Å (0.5%), and passes the marks that were set beforehand."], "members": [{"member": "BCl(NH2)2", "PBE0-D3(BJ)": 1.789}, {"member": "AlCl(NH2)2", "PBE0-D3(BJ)": 2.097}, {"member": "GaCl(NH2)2", "PBE0-D3(BJ)": 2.136}, {"member": "InCl(NH2)2", "PBE0-D3(BJ)": 2.336}]}]}